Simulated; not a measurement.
{"formula": "KFe2S3", "space_group": "Cmcm", "property": "refractive index and optical absorption", "method": {"name": "r²SCAN by independent particles, moved to HSE06's gap, without excitons, local fields, phonons or spin–orbit coupling", "program": "dft", "known_error": "We have no test on magnets, and in our tests on 54 other crystals with direct gaps over 1.2 eV, it missed the refractive index measured below the gap by 3% on average."}, "notes": ["In a magnet one shift for all transitions is crude, and those within an ion's own shell, which colour many such crystals, are missing.", "HSE06 can open a false gap in a magnetic chalcogenide, pnictide or intermetallic compound of V, Cr, Fe, Co or Ni that is really a metal, or make a real gap far too wide: in one of our tests three times the measured one.", "The onsets share the error of HSE06's gap. In our tests on 44 magnetic insulators of 3d metals, HSE06 missed the measured gap, mostly an edge of absorption, by 0.7 eV on average, and was usually too wide.", "The remaining notes are on the crystal's structure and ground state.", "r²SCAN can choose the wrong magnetic order, or give one to a crystal that really has none."], "caution": "Some of these results are doubtful; see the notes after them.", "structure": {"cell": {"a": 9.016, "b": 11.21, "c": 5.464}, "sites": [["K", "4c", 0, 0.1709, 0.25], ["Fe", "8e", 0.352, 0, 0], ["S", "4c", 0, 0.6157, 0.25], ["S", "8g", 0.2199, 0.8877, 0.25]], "relaxed_in": "r²SCAN", "starting_structure": "a measured one from the Crystallography Open Database"}, "values": {"refractive_index_at_long_wavelengths": 2.44, "electronic_permittivity": 5.95, "refractive_index_at_589_nm": 2.79, "refractive_index_at_589_nm_by_polarisation": {"along a": 2.95, "along b": 2.38, "along c": 3.0}, "birefringence_at_long_wavelengths": 0.431, "birefringence_at_589_nm": 0.617, "abbe_number": null, "onset_of_direct_absorption_at_1_per_μm_eV": 2.49, "onset_above_band_gap_eV": 0.11, "onset_of_direct_absorption_at_10_per_μm_eV": 2.56, "direct_absorption_at_589_nm_per_μm": 0, "efficiency_of_an_ideal_solar_cell_0.5_μm_thick_by_direct_absorption_percent": 12.1}, "ground_state": {"method": "r²SCAN", "program": "dft", "energy_above_hull_meV_per_atom": 0, "magnetic_order": "antiferromagnetic"}, "notes_on_the_results": {"notes": ["Every transition is moved up by 1.07 eV, which makes the least direct gap 2.49 eV, as in HSE06. The band gap in HSE06 is 2.38 eV, and without phonons nothing is absorbed between the two.", "The transition across r²SCAN's least direct gap is weak: its Kane energy 2|p|²/m is 0.18 eV, as a mean over polarisations (0.42 along a, 0.00 along b and 0.11 along c). That is summed over the 2 transitions within about 0.03 eV of the lowest. The first transition at that point whose mean Kane energy is 1 eV or more lies 1.97 eV higher. But absorption is strong just above that gap, so the transition across the least direct gap doesn't describe the edge.", "The polarisations' onsets lie close together: their spread, from where one reaches 1 per μm to where all do, is 0.03 eV.", "Up to 9 eV, the mean ε₂, smoothed, has peaks of 7.2 at 3.1 eV and 7.9 at 3.7 eV.", "The mean index rises by 0.7141 from 656 to 486 nm, for an Abbe number of 2.5, which doesn't count, since the crystal absorbs at or near those wavelengths.", "Sunlight (AM1.5G) offers 7.8 mA/cm² above the band gap of 2.38 eV, of which a film 500 nm thick on a mirror, with no reflection at its front, absorbs 6.3 by direct transitions. With only the radiative loss of a perfect absorber with that gap, a film's efficiency would be 12.1%.", "The order of its spins splits polarisations that the given structure makes alike, so the spread of the onsets is unsure, and the birefringence may owe something to that order.", "The remaining notes are on the crystal's structure and ground state.", "Without a U, the gap in r²SCAN of a compound with moments on an open d shell can be several times too narrow."]}, "run_times": {"this_property": ["HSE06 single point with band energies (24 atoms, 12 k-points, bands at 9 k-points, spin-polarised): 88 s on 16 vCPUs (AMD EPYC).", "r²SCAN single point with independent-particle optics, 2 runs (24 atoms, 64 k-points, spin-polarised): 34 s (1 k-point for the optics, 75 empty bands) and 37 min (143 empty bands) on 16 vCPUs (AMD EPYC).", "Together these used 10 vCPU-hours."]}}